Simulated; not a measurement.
{"material": "amorphous Al₃₁Si₁₆Te₅₃ oxide", "family": "optical oxide films and glasses", "design": {"base": "Te", "second": "Al", "second_percent": 31, "third": "Si", "third_percent": 16, "fourth": null, "fourth_percent": 0}, "nominal_atomic_percent": {"Al": 10.9, "O": 64.85, "Si": 5.62, "Te": 18.63}, "method": "The learned potential PET-MAD-S 1.6 cooled 6 melts of about 99 atoms (starting temperature 3000 to 3600 K) at 65 to 79 K/ps, with its pressure corrected to DFT's, to 45% of their starting temperature, and then to 300 K in a few ps. r²SCAN+rVV10 then relaxed each glass's atoms and volume at 0 K. Springs kept the hot anions from pairing. So fast a quench leaves more disorder than a real glass has, and the composition may really crystallise or unmix. VASP then calculated the cells in r²SCAN+rVV10 at one k-point, without spin. A cell counts as relaxed if no force is over 0.15 eV/Å. A learned potential proposes how the ions follow a strain or a field, and directions in which it slides are pinned. That can leave one cell's modulus a fifth too high. The moduli are Voigt's averages, an upper bound. Neighbours are counted within 1.32 times the cation's usual distance to its three nearest anions, and their means are over the cations. The mean bond length averages each kind of bond's median. The formation energy is from the elements' crystals and molecules, whose runs had their own cutoff and k-meshes, with no correction. The electrons' responses are plain r²SCAN's. The spectrum is of independent electrons on a finer mesh, with the empty bands raised by HSE06's shift. Tauc's line is fitted where α is 30,000 to 200,000 per cm, and no gap is given where it ends well below the cells' lowest transitions. The index is at 633 nm, from ε∞ in a finite field, with that spectrum's dispersion.", "check_against_measurements": {"summary": "Against measurements on dense films and bulk glasses of oxides and oxynitrides, this method's mean error, and its root-mean-square error in a change, were: density 1% low and 5% (45 cases); Young's modulus 18% low and 21% (29 cases); index 1% high and 3% (34 cases); dielectric constant κ 3% low and 37% (76 cases); Tauc gap 13% low and 23% (31 cases, and 1 with no value). Over amorphous materials of all sorts, they were 1% high and 2% for 50 bond lengths, and 1% high and 13% for 53 coordination numbers. No formation energy or thermal conductivity was compared.", "properties": {"density": {"bar": "met", "least_change_taken_as_resolved": "12%"}, "Young's modulus": {"bar": "missed, with an error in a change of 21% (23% among films), against a bar of 11% and 64% for predicting no change", "least_change_taken_as_resolved": "26%"}, "refractive index": {"bar": "missed, with an error in a change of 4.1% among films, against a bar of 3.5% and 19% for predicting no change", "least_change_taken_as_resolved": "7%"}, "dielectric constant κ": {"bar": "missed, with an error in a change of 37% (45% among films), against a bar of 15% and 90% for predicting no change", "least_change_taken_as_resolved": "57%"}, "Tauc gap": {"bar": "missed, with an error in a change of 23%, against a bar of 9% and 39% for predicting no change", "least_change_taken_as_resolved": "26%"}, "mean bond length": {"bar": "missed, with an error in a change of 2.7% among films, against a bar of 2% and 22% for predicting no change", "least_change_taken_as_resolved": "4%"}, "mean coordination number": {"bar": "missed, with an error in a change of 13% (15% among films), against a bar of 10% and 69% for predicting no change", "least_change_taken_as_resolved": "17%"}}}, "density_g_per_cm3": {"mean": 4.335, "standard_error": 0.088, "cells": 6}, "youngs_modulus_gpa": {"mean": 54.632, "standard_error": 4.849, "cells": 6}, "refractive_index": {"mean": 1.904, "standard_error": 0.013, "cells": 4}, "static_dielectric_constant": {"mean": 11.559, "standard_error": 0.623, "cells": 4}, "tauc_gap_ev": {"mean": 3.894, "standard_error": 0.079, "cells": 4}, "mean_coordination": {"mean": 3.99, "standard_error": 0.04, "cells": 6}, "mean_bond_length_angstrom": {"mean": 1.83, "standard_error": 0.004, "cells": 6}, "formation_energy_ev_per_atom": {"mean": -1.967, "standard_error": 0.007, "cells": 6}, "reuss_lower_bound_on_youngs_modulus_gpa": 49.065, "neighbours": {"Al": {"O": {"number": 4.375, "median_distance_angstrom": 1.782}}, "O": {"Al": {"number": 0.725, "median_distance_angstrom": 1.782}, "Si": {"number": 0.352, "median_distance_angstrom": 1.627}, "Te": {"number": 1.083, "median_distance_angstrom": 1.927}}, "Si": {"O": {"number": 4.0, "median_distance_angstrom": 1.627}}, "Te": {"O": {"number": 3.766, "median_distance_angstrom": 1.927}}}, "spectrum": {"note": "Near and below the gap it includes the defect states that so fast a quench leaves.", "photon_energy_ev": [2.9, 3.4, 3.9, 4.4, 4.9, 5.4, 5.9, 6.4, 6.9], "epsilon_2": [0.0, 0.0, 0.035, 0.284, 1.087, 1.848, 2.816, 3.468, 3.787]}, "notes_on_the_results": {"remarks": ["HSE06's highest filled and lowest empty levels at Γ, which may be a defect's, lie 3.65, 4.20, 4.16, 3.96 eV apart in the cells. It puts the six levels on each side of the gap 0.94 eV further apart, on average, than r²SCAN does.", "Tauc's line is fitted to the cells' mean r²SCAN spectrum of independent electrons, raised by that much, where α is 30,000 to 200,000 cm⁻¹. α first reaches 10,000 cm⁻¹ at 4.20 eV and 100,000 cm⁻¹ at 4.85 eV.", "The cells' own indices are 1.919, 1.932, 1.880, 1.887, and those cells' mean density is 4.421 g/cm³."]}, "run_times": ["melt and quench on the learned potential PET-MAD-S 1.6 (with VASP's single points, to correct its pressure), 6 runs (97 to 102 atoms): 10,353 to 11,316 s each on 4 vCPUs (AMD EPYC).", "r²SCAN+rVV10 relaxation in VASP, 6 runs (97 to 102 atoms): 433 to 1,864 s each on 16 vCPUs (AMD EPYC, Intel Xeon).", "r²SCAN response to a field in VASP, 4 runs (97 to 102 atoms): 1,085 to 2,059 s each on 16 vCPUs (AMD EPYC).", "r²SCAN+rVV10 force constants in VASP, 4 runs (97 to 102 atoms): 503 to 1,031 s each on 16 vCPUs (AMD EPYC).", "r²SCAN+rVV10 elastic constants in VASP, 6 runs (97 to 102 atoms): 626 to 1,027 s each on 16 vCPUs (AMD EPYC, Intel Xeon).", "HSE06 levels in VASP, 4 runs (97 to 102 atoms): 145 to 281 s each on 16 vCPUs (AMD EPYC).", "r²SCAN optical spectrum in VASP, 4 runs (97 to 102 atoms): 480 to 773 s each on 16 vCPUs (AMD EPYC)."]}